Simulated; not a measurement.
{"material": "amorphous SiO₂/largely crystalline HfO₂ with an oxide layer of 75% Ba and 25% Sr", "family": "dipole layers between amorphous silica and largely crystalline hafnia", "design": {"dopant": "Sr", "codopant": "Ba", "share": 75}, "added_cations_1e14_per_cm2": {"Ba": 5.44, "Sr": 1.81}, "method": "Learned potentials made this structure. NEP89 quenched the two films, and PET-MAD relaxed them, and then, with every mass set to 25 u, melted the middle of the stack at 5000 K, held it at 3200 K for 4.5 ps, cooled it to 1400 K in 9 ps and then to 100 K, and relaxed it. r²SCAN at 500 eV (PAW, Γ point, dipole correction) then relaxed it for up to 12 steps, towards 0.12 eV/Å. Atoms tagged 0 stayed where the potentials put them, and those tagged 2 moved as one body. The undoped stacks' and crystalline oxides' values were calculated beforehand in the DFT code, with the same PAW files. A threshold shift is the vacuum step of a blank, which is the same stack with a layer of HfO₂, less this stack's.", "check_against_measurements": "This method missed its check: for six elements, differences between mean shifts were 0.32 V off, where 0.25 was allowed and predicting no change gives 0.44. That supports a large change's direction, and not its size. The other quantities are unchecked. No measured shift was compared for Ba. Measured with Sr alone, in other stacks: the most negative of five caps of unknown dose (Kirsch et al., Applied Physics Letters, 2008), whose shifts were 0.25 to 0.6 V in size (Sivasubramani et al., VLSI Symposium 2007).", "limits": "There is no silicon channel, gate metal or fixed charge, and the layer was put at the interface by hand. The potentials have no explicit long-range electrostatics. PET-MAD's energies favour large dipoles more than r²SCAN's do, so it probably exaggerates differences between layers. The slab's free faces can set its gap. The melt's height is fixed by an assumed volume for each oxide, which the added thickness mostly repeats.", "note": "This is one small glass. Its step scatters from glass to glass by 0.6 to 1.2 V, depending on the layer, so only the mean of many is a prediction. A state's shares are as the DFT code divides it among the atoms, and another division would give other shares.", "zero_of_the_shifts": "The blank only adds HfO₂ to HfO₂, which should shift nothing, yet its vacuum step lies 0.26 ± 0.05 V from that of the stack with no layer, for an unknown cause. So the zero of these shifts is unsure by about that much, and those from the blank were mostly more negative than the measured ones.", "threshold_shift_of_all_cells_V": {"mean": -1.369, "standard_error": 0.078, "cells": 128, "mean_from_the_stack_with_no_layer": -1.104}, "r2SCAN": {"vacuum_step_hafnia_less_silica_eV": -0.722, "slab_gap_eV": 4.246, "highest_filled_state_shares": {"O": 0.95, "Si": 0.0, "Hf": 0.05, "Ba": 0.0, "Sr": 0.0}, "lowest_empty_state_shares": {"O": 0.52, "Si": 0.04, "Hf": 0.16, "Ba": 0.26, "Sr": 0.01}, "threshold_shift_V": -1.103, "largest_force_left_eV_per_angstrom": 0.337, "dopants": {"Ba": {"effective_coordination_number": 5.13, "oxygen_bond_angstrom": 2.686, "share_of_its_oxygens_on_Si": 0.5, "share_of_its_oxygens_on_Hf": 0.58}, "Sr": {"effective_coordination_number": 5.92, "oxygen_bond_angstrom": 2.594, "share_of_its_oxygens_on_Si": 0.23, "share_of_its_oxygens_on_Hf": 0.85}}, "Si_O_Si_bridges": 41, "oxygens_on_one_Si": 14, "O_O_bonds": 0}, "structure_from_the_learned_potentials": {"cell_angstrom": [10.5, 10.5, 30.0], "elements": "O Si O O O O O O Si Si O O O Si O O O Si O O Si O O O Si Si O Si Si Si Si O O O O O O Si Si O Si O Si O O O O O Si Si O O O Si O O O Si O O Si O Si O O Si Si O O O O O Hf O O O Hf O O O O O O O O O Hf O Hf O O O O O O O Hf O O O O O Hf O Hf O O O Hf O Hf Hf Hf O O O Hf O Hf Hf O O O Hf Hf O Hf O Hf O O Hf O O O Hf O Hf Hf Hf O Hf O O Ba O O Ba Sr Ba O O Ba Ba Sr O O O O Ba", "tags": "1100001100011111010100011011000110001000100101011100010010010101011010002121112222112222121221221112211112122222121211112112212221221111121221111111111111111111", "positions_angstrom": [[1.433, 2.527, 12.923], [0.68, 1.307, 9.503], [7.84, 9.416, 5.952], [8.157, 5.403, 7.741], [1.144, 0.239, 6.198], [3.814, 4.537, 5.939], [6.694, 8.88, 10.76], [6.848, 0.866, 9.97], [5.002, 1.686, 6.474], [2.759, 5.348, 6.901], [5.724, 2.92, 5.728], [6.038, 10.064, 13.126], [4.453, 10.138, 10.098], [6.871, 8.899, 12.405], [0.577, 3.931, 14.967], [9.386, 6.608, 12.166], [7.448, 3.324, 9.249], [9.051, 5.104, 11.681], [1.737, 1.59, 8.32], [7.863, 0.139, 16.111], [8.158, 5.497, 6.113], [0.932, 2.723, 6.0], [3.029, 6.828, 6.32], [9.283, 5.024, 10.088], [1.304, 8.483, 14.472], [9.995, 9.21, 9.004], [10.0, 8.615, 10.506], [1.642, 2.498, 11.335], [6.322, 9.556, 6.518], [4.019, 7.942, 6.936], [8.679, 4.283, 8.791], [4.891, 5.422, 10.367], [9.926, 4.102, 12.569], [1.177, 5.092, 6.8], [6.14, 9.698, 8.135], [0.122, 8.522, 5.955], [2.082, 9.913, 14.46], [4.744, 5.787, 8.798], [5.435, 4.437, 6.182], [9.903, 0.354, 9.053], [0.068, 3.105, 13.707], [5.652, 0.36, 5.857], [0.051, 3.935, 6.578], [7.494, 4.769, 11.99], [9.838, 3.474, 7.973], [5.282, 2.831, 10.549], [8.956, 8.503, 7.991], [1.728, 0.896, 10.789], [7.576, 1.039, 17.382], [6.25, 2.242, 9.382], [4.578, 7.365, 8.372], [5.369, 8.294, 6.104], [9.338, 4.465, 5.624], [9.782, 8.176, 12.068], [8.583, 6.984, 5.713], [2.973, 9.179, 6.845], [0.345, 2.701, 10.323], [1.333, 9.26, 6.802], [5.412, 1.902, 8.019], [2.846, 3.526, 10.978], [9.041, 8.372, 6.369], [8.515, 9.004, 12.67], [1.845, 1.586, 6.701], [2.403, 7.302, 14.833], [5.596, 4.886, 7.745], [4.385, 4.024, 11.138], [5.974, 9.971, 9.74], [3.397, 1.702, 6.291], [0.708, 8.344, 12.857], [3.217, 5.222, 8.484], [0.969, 8.95, 8.359], [6.674, 5.241, 5.484], [6.374, 7.714, 24.09], [1.505, 7.396, 19.81], [10.33, 5.975, 24.463], [2.263, 1.88, 17.042], [10.172, 7.984, 20.286], [9.031, 2.386, 20.891], [2.272, 9.472, 24.51], [5.077, 9.463, 24.46], [2.59, 4.216, 22.686], [10.371, 4.227, 22.5], [7.496, 6.011, 17.19], [3.845, 2.443, 20.835], [2.273, 5.966, 24.504], [7.846, 0.717, 22.699], [6.372, 0.715, 24.086], [7.518, 9.468, 24.516], [2.766, 2.165, 18.94], [10.377, 0.718, 22.503], [9.016, 7.653, 18.677], [10.322, 2.479, 24.454], [2.596, 0.716, 22.695], [1.828, 5.698, 17.229], [5.127, 7.708, 22.501], [7.849, 7.721, 22.705], [7.968, 2.863, 19.264], [6.334, 2.282, 20.342], [9.262, 4.351, 18.913], [5.12, 4.213, 22.494], [2.266, 2.471, 24.505], [2.528, 8.9, 17.192], [5.361, 0.46, 20.224], [9.167, 9.611, 20.914], [6.15, 4.365, 16.614], [10.379, 7.732, 22.51], [4.696, 4.364, 12.695], [7.843, 4.222, 22.693], [3.711, 5.966, 22.977], [7.514, 2.468, 24.505], [8.961, 5.971, 22.989], [1.123, 4.22, 24.083], [6.243, 5.507, 13.258], [5.126, 0.71, 22.498], [5.125, 2.841, 15.839], [5.076, 5.959, 24.455], [5.144, 7.583, 20.435], [6.232, 0.568, 18.149], [3.13, 6.967, 16.754], [8.057, 5.908, 19.151], [5.071, 2.466, 24.452], [8.82, 1.03, 18.578], [0.826, 9.92, 19.437], [1.128, 7.721, 24.093], [1.123, 0.72, 24.088], [6.511, 6.162, 20.386], [3.712, 9.467, 22.982], [7.518, 5.964, 24.514], [8.956, 2.472, 22.98], [6.302, 9.214, 20.065], [10.328, 9.479, 24.474], [3.707, 2.467, 22.975], [3.828, 9.315, 20.861], [7.612, 2.652, 17.134], [6.489, 4.276, 18.789], [2.596, 8.992, 19.17], [1.044, 2.274, 19.864], [6.368, 4.216, 24.082], [10.186, 0.816, 20.362], [8.965, 9.472, 22.994], [2.597, 7.719, 22.698], [5.01, 4.133, 20.293], [3.919, 5.839, 20.861], [9.36, 6.191, 20.82], [6.912, 8.48, 17.337], [3.744, 0.397, 18.925], [0.009, 8.392, 15.411], [0.13, 0.437, 16.09], [0.99, 4.806, 20.303], [7.134, 1.804, 13.869], [4.27, 7.648, 18.583], [6.34, 7.449, 13.0], [9.982, 5.936, 16.102], [4.049, 0.369, 16.111], [2.845, 3.879, 15.774], [4.671, 5.728, 16.219], [7.061, 4.694, 14.812], [9.605, 1.89, 14.078], [3.746, 3.88, 18.719], [3.237, 9.433, 11.963]]}, "structure_after_r2SCAN": {"cell_angstrom": [10.5, 10.5, 30.0], "elements": "O Si O O O O O O Si Si O O O Si O O O Si O O Si O O O Si Si O Si Si Si Si O O O O O O Si Si O Si O Si O O O O O Si Si O O O Si O O O Si O O Si O Si O O Si Si O O O O O Hf O O O Hf O O O O O O O O O Hf O Hf O O O O O O O Hf O O O O O Hf O Hf O O O Hf O Hf Hf Hf O O O Hf O Hf Hf O O O Hf Hf O Hf O Hf O O Hf O O O Hf O Hf Hf Hf O Hf O O Ba O O Ba Sr Ba O O Ba Ba Sr O O O O Ba", "tags": "1100001100011111010100011011000110001000100101011100010010010101011010002121112222112222121221221112211112122222121211112112212221221111121221111111111111111111", "positions_angstrom": [[1.36, 2.83, 12.795], [0.662, 1.323, 9.492], [7.84, 9.416, 5.952], [8.157, 5.403, 7.741], [1.144, 0.239, 6.198], [3.814, 4.537, 5.939], [6.476, 8.884, 10.79], [6.85, 0.864, 9.97], [5.002, 1.686, 6.474], [2.759, 5.348, 6.901], [5.724, 2.92, 5.728], [5.969, 10.196, 13.085], [4.389, 10.311, 9.967], [6.746, 8.958, 12.427], [0.343, 4.074, 14.757], [9.486, 6.573, 12.24], [7.448, 3.324, 9.249], [8.794, 5.201, 11.679], [1.737, 1.59, 8.32], [7.888, 0.198, 15.681], [8.158, 5.497, 6.113], [0.932, 2.723, 6.0], [3.029, 6.828, 6.32], [9.162, 5.078, 10.104], [1.358, 8.649, 14.155], [9.995, 9.21, 9.004], [9.841, 8.549, 10.438], [1.624, 2.566, 11.244], [6.322, 9.556, 6.518], [4.019, 7.942, 6.936], [8.679, 4.283, 8.791], [4.861, 5.441, 10.357], [9.437, 3.948, 12.463], [1.177, 5.092, 6.8], [6.14, 9.698, 8.135], [0.122, 8.522, 5.955], [2.093, 10.093, 14.077], [4.744, 5.787, 8.798], [5.435, 4.437, 6.182], [9.903, 0.354, 9.053], [-0.111, 3.16, 13.55], [5.652, 0.36, 5.857], [0.051, 3.935, 6.578], [7.222, 5.204, 11.956], [9.838, 3.474, 7.973], [5.332, 2.857, 10.586], [8.956, 8.503, 7.991], [1.676, 0.938, 10.797], [7.566, 1.081, 16.946], [6.248, 2.245, 9.382], [4.578, 7.365, 8.372], [5.369, 8.294, 6.104], [9.338, 4.465, 5.624], [9.7, 8.172, 12.012], [8.583, 6.984, 5.713], [2.973, 9.179, 6.845], [0.323, 2.751, 10.243], [1.333, 9.26, 6.802], [5.412, 1.902, 8.019], [2.866, 3.508, 10.824], [9.041, 8.372, 6.369], [8.401, 8.957, 12.607], [1.845, 1.586, 6.701], [2.535, 7.499, 14.286], [5.596, 4.886, 7.745], [4.375, 4.041, 11.108], [5.91, 10.014, 9.718], [3.397, 1.702, 6.291], [0.671, 8.502, 12.61], [3.217, 5.222, 8.484], [0.969, 8.95, 8.359], [6.674, 5.241, 5.484], [6.324, 7.819, 23.572], [1.463, 7.468, 19.248], [10.28, 6.08, 23.946], [2.312, 2.026, 16.448], [10.139, 8.088, 19.752], [9.078, 2.496, 20.388], [2.222, 9.576, 23.993], [5.027, 9.568, 23.942], [2.541, 4.321, 22.169], [10.321, 4.332, 21.982], [7.314, 6.13, 16.781], [3.771, 2.628, 20.295], [2.223, 6.071, 23.987], [7.797, 0.822, 22.181], [6.323, 0.819, 23.569], [7.469, 9.573, 23.999], [2.825, 2.324, 18.317], [10.328, 0.823, 21.986], [8.974, 7.738, 18.157], [10.273, 2.584, 23.936], [2.547, 0.821, 22.178], [1.969, 5.769, 16.586], [5.078, 7.813, 21.984], [7.799, 7.826, 22.188], [7.973, 2.942, 18.807], [6.317, 2.337, 19.854], [9.229, 4.468, 18.395], [5.07, 4.318, 21.976], [2.217, 2.575, 23.988], [2.578, 8.958, 16.655], [5.326, 0.529, 19.699], [9.162, 9.722, 20.392], [6.051, 4.332, 16.308], [10.329, 7.837, 21.993], [4.525, 4.396, 12.676], [7.793, 4.327, 22.176], [3.661, 6.07, 22.459], [7.464, 2.573, 23.987], [8.911, 6.076, 22.472], [1.073, 4.325, 23.566], [5.95, 5.648, 13.431], [5.076, 0.815, 21.981], [5.048, 2.906, 15.394], [5.026, 6.064, 23.938], [5.091, 7.667, 19.92], [6.217, 0.599, 17.686], [3.252, 7.049, 16.182], [7.99, 6.012, 18.696], [5.022, 2.571, 23.935], [8.82, 1.117, 18.111], [0.793, 9.985, 18.884], [1.079, 7.826, 23.576], [1.074, 0.825, 23.57], [6.452, 6.244, 19.958], [3.662, 9.572, 22.464], [7.469, 6.069, 23.997], [8.907, 2.576, 22.462], [6.256, 9.283, 19.586], [10.279, 9.584, 23.957], [3.657, 2.572, 22.458], [3.762, 9.389, 20.317], [7.51, 2.699, 16.706], [6.552, 4.37, 18.406], [2.554, 9.058, 18.619], [1.069, 2.338, 19.225], [6.319, 4.32, 23.564], [10.214, 0.912, 19.854], [8.915, 9.576, 22.476], [2.548, 7.824, 22.181], [5.006, 4.247, 19.814], [3.855, 5.926, 20.334], [9.314, 6.302, 20.317], [6.838, 8.552, 16.726], [3.697, 0.519, 18.399], [0.121, 8.485, 15.148], [0.176, 0.496, 15.87], [0.888, 4.844, 19.835], [7.194, 1.978, 13.508], [4.291, 7.67, 18.02], [6.174, 7.606, 13.158], [9.918, 6.102, 15.801], [4.112, 0.457, 15.546], [2.771, 3.947, 14.988], [4.774, 5.827, 15.36], [7.102, 4.62, 14.598], [9.645, 1.814, 13.895], [3.996, 3.956, 18.051], [3.227, 9.295, 11.732]]}, "run_times": ["melt and quench of 2 cells with the learned potential PET-MAD, 64 runs (160 atoms): 3,698 to 8,943 s each on 4 vCPUs (AMD EPYC, Intel Xeon).", "r²SCAN relaxation, 128 runs (160 atoms): 133 to 767 s each on 16 vCPUs (AMD EPYC, Intel Xeon).", "HSE06 single point, 4 runs (160 atoms): 456 to 1,087 s each on 16 vCPUs (AMD EPYC, Intel Xeon)."]}